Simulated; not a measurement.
{"material": "A free film of tetragonal (P4₂/nmc) HfO2 with (101) faces, 6 layers of cations thick, at its crystal's own lattice, with 2 × (H2O taken up) on each face of the cell, doped with 1 × (2 N for O and 1 O vacancy) in the cell", "series": ["A free film of tetragonal (P4₂/nmc) HfO2 with (101) faces, 6 layers of cations thick, at its crystal's own lattice, with both faces ended alike, doped with 1 × (2 N for O and 1 O vacancy) in the cell. What changes is the ending.", "A free film of HfO2, 6 layers of cations thick, with 4 in each, at its crystal's own lattice, with 2 × (H2O taken up) on each face of the cell, doped with 1 × (2 N for O and 1 O vacancy) in the cell. What changes is the phase and its face.", "A free film of tetragonal (P4₂/nmc) HfO2 with (101) faces, 6 layers of cations thick, at its crystal's own lattice, with 2 × (H2O taken up) on each face of the cell, doped with 1 × (a dopant's neutral group) in the cell. What changes is the dopant.", "A free film of a compound in the phase tetragonal (P4₂/nmc) with (101) faces, 6 layers of cations thick, at its crystal's own lattice, with 2 × (H2O taken up) on each face of the cell, doped with 1 × (2 N for O and 1 O vacancy) in the cell. What changes is the compound."], "method": "Plane-wave PAW DFT in VASP 6.6.1, with static nuclei and a 600 eV cutoff, on a neutral periodic film of Hf24O49H8N2 with 14 Å of vacuum and a dipole correction. It was cut from the crystal's r²SCAN+rVV10 structure (indexed on a cell of 3.565, 3.565 and 5.157 Å at 90.0°, 90.0° and 90.0°), with a face of 7.131 × 7.212 Å at 60.4°. Energies are on a 1×2 k-mesh that is shifted off Γ. Levels are on a 2×2 one with Γ, which can miss a band's edge, and so are HSE06's energies, as differences from r²SCAN+rVV10's. One-shot HSE06 is HSE06's energy and levels on r²SCAN+rVV10's orbitals, without self-consistency. There is no vibrational energy, substrate or electrode. The cell has 24 cation sites, 4 in each layer, so the dopants aren't dilute. At each depth the learned potential PET-MAD, with an electrostatic term of ours, searched their sites and surroundings, from the undoped film's r²SCAN+rVV10 structure. The dopants stay in the named layers of cations, or for an anion beside them, and anything that only balances their charge may lie about a layer further. The middle is only 2 layers under a face's, so it isn't the bulk. It is both central layers, which dopants may share, so the sign of the vacuum's step there can depend on which the search took. The faces' water and hydroxyls start as in the undoped film. Their protons may move, and their O may be replaced or taken, but they weren't otherwise searched again. A vacancy is the undoped film's site that ends empty, so one at an adsorbed water's or hydroxyl's place means that this has filled the vacancy in the lattice. r²SCAN+rVV10 relaxed the lowest few, with every atom free and steps from PET-MAD, and the other functionals' values are single points on the lowest that keeps the phase, or failing that the lowest. For the solution energy the undoped film takes up 2 NH3 and gives off 3 H2O, with molecules as free ones at 0 K. By our own mark, a doped film keeps its phase if the bonds of the half of its cations that lie furthest from the dopants are, as vectors, within 0.16 Å of the undoped film's on average.", "known_errors": ["r²SCAN+rVV10's segregation energies, against 4 estimated from annealed surfaces (Y in ZrO2 and Al2O3, Ca in MgO and Mg in Al2O3): 143% off on average (our mark is 50%), and 3 are too large in size; 4 of 4 have the right sign. This missed our marks. Their trends across dopants, and the solution energies, are unchecked.", "The crystals' ionisation energies in HSE06, one-shot or self-consistent, against 9 from photoemission on oxides and GaN: 7% off on average (our mark is 10%), and 3 are too large in size; the changes between them are 71% off (mark 50%), and 24 of 27 go the right way. This missed our marks.", "A search with twice the effort, from another seed, found a lower form, by over 0.05 eV a cell, in 3 of 35 of the dopants' depths that keep their phase. The largest gain was 1.05 eV a cell, or 70% of their mean solution energy.", "With hydrogen on the faces, the levels depend on which of several nearly tied arrangements is lowest. In 33 of our first 94 watered films with several forms, those within 0.1 eV of each other differed by over 0.5 eV in the vacuum's step, and by up to 1.9 eV, or 30% of an ionisation energy.", "In PBEsol, Quantum ESPRESSO's energies for each area differ from VASP's by 1.1% on average, in 82 of our bare films.", "On average over the 348 of our bare HfO2 films that had both, one-shot HSE06 differs from self-consistent HSE06 by 0.3% in the energy for each area, +0.05 eV (+0.6%) in the ionisation energy and +0.13 eV (+2.5%) in the gap.", "Another code, our DFT code, with its own PAW files, puts the polar, antipolar and tetragonal crystals' r²SCAN+rVV10 energies over the monoclinic's within 2.1 meV per cation of VASP's, and within 3.5%.", "A dopant's own empty level may be further off. One-shot gaps are wider than self-consistent ones by 10% in TiO2, 32% in CeO2, and within 5% of them in our other compounds that had both.", "A doped film often has several nearly tied forms, and which is lowest can change the vacuum's step by 1 eV, or as much as its whole size."], "doubts": ["Some of these results are doubtful; see the notes after them."], "thickness_at_the_crystal's_density_nm": 1.76, "segregation_energy_eV_per_N": {"about": "The film's energy with the dopants there, over that with them in its middle.", "in the top layer": {"r²SCAN+rVV10": -1.062, "r²SCAN": -1.086, "PBEsol": -0.902, "LDA": -0.82, "one-shot HSE06": -1.006, "methods_agree_on_the_sign": "yes"}, "in the second layer": {"r²SCAN+rVV10": -0.064, "r²SCAN": -0.092, "PBEsol": -0.019, "LDA": 0.062, "one-shot HSE06": -0.078, "methods_agree_on_the_sign": "no"}}, "about_the_edges": "Against the vacuum beside each face. The film's own edges are its last filled and first empty levels, wherever in the film they lie.", "the_undoped_film's_own_edges_eV": {"r²SCAN+rVV10": {"top": {"ionisation_energy": 6.85, "electron_affinity": 2.13}, "bottom": {"ionisation_energy": 6.93, "electron_affinity": 2.21}, "gap": 4.72}, "one-shot HSE06": {"top": {"ionisation_energy": 7.64, "electron_affinity": 1.65}, "bottom": {"ionisation_energy": 7.72, "electron_affinity": 1.73}, "gap": 5.99}}, "about_the_sites": "Coordinations are Hoppe's effective ones, with their weighted bond lengths, and charges are Bader's. A vacancy's place is the undoped film's O site that is left over when the others are paired with the doped film's anions. Those often move so that two or more sites share the vacancy, and another of them, a few Å away, could then as well have been given.", "with_the_dopants": {"in the top layer": {"search": "PET-MAD relaxed 1558 starts, of which 302 left the phase, and r²SCAN+rVV10 relaxed 8. Of PET-MAD's starts, 3 came from the forms that like dopants or hosts take. The others ended -0.96 (out of the phase), -0.93 (out of the phase), -0.57 (out of the phase), -0.19 (out of the phase), -0.12 (out of the phase), +0.04 (out of the phase) and +0.05 (out of the phase) eV from this one.", "r²SCAN+rVV10_change_in_the_bonds_far_from_them_A": 0.15, "that_change_in_each_layer_from_the_top_A": [0.72, 0.57, 0.46, 0.3, 0.11, 0.02], "solution_energy_eV_per_N": {"r²SCAN+rVV10": 1.557, "r²SCAN": 1.479, "PBEsol": 1.392, "LDA": 1.687, "one-shot HSE06": 1.309, "methods_agree_on_the_sign": "yes"}, "change_from_the_undoped_film_in_the_top's_vacuum_over_the_bottom's_eV": {"r²SCAN+rVV10": -0.35, "r²SCAN": -0.36, "PBEsol": -0.35, "LDA": -0.33}, "the_film's_own_edges_eV": {"r²SCAN+rVV10": {"top": {"ionisation_energy": 5.21, "electron_affinity": 1.68}, "bottom": {"ionisation_energy": 5.63, "electron_affinity": 2.11}, "gap": 3.52}, "one-shot HSE06": {"top": {"ionisation_energy": 5.9, "electron_affinity": 1.16}, "bottom": {"ionisation_energy": 6.32, "electron_affinity": 1.59}, "gap": 4.73}}, "r²SCAN+rVV10_sites": [{"what": "N", "depth_under_the_top_layer_A": 0.58, "as": "1 N on 4 cations at 2.11 Å, -1.69 e"}, {"what": "O vacancy", "depth_under_the_top_layer_A": -1.95, "distances_to_those_before_A": [3.48]}, {"what": "N", "depth_under_the_top_layer_A": -2.25, "distances_to_those_before_A": [3.86, 2.82], "as": "1 NH3 on 1 cation at 2.31 Å, +0.08 e"}]}, "in the second layer": {"search": "PET-MAD relaxed 1448 starts, of which 332 left the phase, and r²SCAN+rVV10 relaxed 7. Of PET-MAD's starts, 4 came from the forms that like dopants or hosts take. The others ended +0.18 (out of the phase), +0.22 (out of the phase), +0.24 (out of the phase), +0.24 (out of the phase), +0.27 (out of the phase) and +0.30 (out of the phase) eV from this one.", "r²SCAN+rVV10_change_in_the_bonds_far_from_them_A": 0.22, "that_change_in_each_layer_from_the_top_A": [1.02, 0.6, 0.47, 0.36, 0.19, 0.08], "solution_energy_eV_per_N": {"r²SCAN+rVV10": 2.554, "r²SCAN": 2.473, "PBEsol": 2.274, "LDA": 2.569, "one-shot HSE06": 2.237, "methods_agree_on_the_sign": "yes"}, "change_from_the_undoped_film_in_the_top's_vacuum_over_the_bottom's_eV": {"r²SCAN+rVV10": -2.4, "r²SCAN": -2.4, "PBEsol": -2.17, "LDA": -2.16}, "the_film's_own_edges_eV": {"r²SCAN+rVV10": {"top": {"ionisation_energy": 4.45, "electron_affinity": 1.43}, "bottom": {"ionisation_energy": 6.93, "electron_affinity": 3.91}, "gap": 3.02}, "one-shot HSE06": {"top": {"ionisation_energy": 5.25, "electron_affinity": 0.96}, "bottom": {"ionisation_energy": 7.73, "electron_affinity": 3.44}, "gap": 4.28}}, "r²SCAN+rVV10_sites": [{"what": "N", "depth_under_the_top_layer_A": 2.08, "as": "1 N on 4 cations at 2.15 Å, -1.73 e"}, {"what": "O vacancy", "depth_under_the_top_layer_A": 1.91, "distances_to_those_before_A": [3.33]}, {"what": "N", "depth_under_the_top_layer_A": 2.37, "distances_to_those_before_A": [3.41, 3.56], "as": "1 N on 4 cations at 2.15 Å, -1.75 e"}]}, "in the middle": {"search": "PET-MAD relaxed 1002 starts, of which 319 left the phase, and r²SCAN+rVV10 relaxed 5. Of PET-MAD's starts, 4 came from the forms that like dopants or hosts take. The others ended +0.14, +0.22, +0.26 and +0.30 eV from this one.", "r²SCAN+rVV10_change_in_the_bonds_far_from_them_A": 0.14, "that_change_in_each_layer_from_the_top_A": [0.19, 0.43, 0.56, 0.44, 0.11, 0.03], "solution_energy_eV_per_N": {"r²SCAN+rVV10": 2.619, "r²SCAN": 2.565, "PBEsol": 2.293, "LDA": 2.507, "one-shot HSE06": 2.315, "methods_agree_on_the_sign": "yes"}, "change_from_the_undoped_film_in_the_top's_vacuum_over_the_bottom's_eV": {"r²SCAN+rVV10": -0.49, "r²SCAN": -0.49, "PBEsol": -0.44, "LDA": -0.44}, "the_film's_own_edges_eV": {"r²SCAN+rVV10": {"top": {"ionisation_energy": 6.22, "electron_affinity": 2.14}, "bottom": {"ionisation_energy": 6.79, "electron_affinity": 2.71}, "gap": 4.08}, "one-shot HSE06": {"top": {"ionisation_energy": 6.83, "electron_affinity": 1.65}, "bottom": {"ionisation_energy": 7.41, "electron_affinity": 2.23}, "gap": 5.18}}, "r²SCAN+rVV10_sites": [{"what": "O vacancy", "depth_under_the_top_layer_A": 7.86}, {"what": "N", "depth_under_the_top_layer_A": 7.99, "distances_to_those_before_A": [3.52], "as": "1 N on 4 cations at 2.12 Å, -1.69 e"}, {"what": "N", "depth_under_the_top_layer_A": 5.23, "distances_to_those_before_A": [3.37, 3.58], "as": "1 N on 4 cations at 2.12 Å, -1.69 e"}]}}, "r²SCAN+rVV10_structure_with_the_dopants_in_the_top_layer": {"cell_A": [[7.131, 0.0, 0.0], [3.565, 6.269, 0.0], [0.0, 0.0, 34.3]], "fractional_positions": {"H": "0.0491 0.0188 0.7959; 0.8156 0.2454 0.7918; 0.0450 0.2377 0.7789; 0.2153 0.4475 0.7693; 0.0011 0.5080 0.2389; 0.9729 0.0034 0.2337; 0.6656 0.0712 0.2122; 0.1130 0.2280 0.2041", "N": "0.9634 0.1531 0.7799; 0.7478 0.9451 0.6973", "O": "0.1743 0.3622 0.7537; 0.6793 0.6589 0.7421; 0.1157 0.7535 0.7369; 0.5982 0.3087 0.7348; 0.2734 0.9858 0.7175; 0.8953 0.3604 0.6873; 0.2819 0.4467 0.6854; 0.4854 0.6735 0.6621; 0.0161 0.9879 0.6529; 0.4247 0.0856 0.6488; 0.9454 0.6263 0.6464; 0.6078 0.2916 0.6270; 0.0835 0.2669 0.6088; 0.6276 0.7529 0.6010; 0.2329 0.6767 0.5986; 0.8280 0.9815 0.5751; 0.3476 0.3034 0.5654; 0.7720 0.3949 0.5613; 0.2834 0.9456 0.5611; 0.9480 0.6045 0.5374; 0.4247 0.5850 0.5226; 0.9740 0.0647 0.5136; 0.5667 0.9919 0.5133; 0.1670 0.2879 0.4876; 0.6713 0.6418 0.4780; 0.6205 0.2582 0.4766; 0.1224 0.7073 0.4735; 0.2797 0.9268 0.4427; 0.7692 0.8999 0.4364; 0.8827 0.3221 0.4303; 0.3250 0.3645 0.4269; 0.5052 0.5985 0.3997; 0.9587 0.5677 0.3934; 0.9750 0.0068 0.3895; 0.4824 0.0127 0.3824; 0.1165 0.2142 0.3508; 0.6037 0.2689 0.3504; 0.1771 0.6627 0.3497; 0.7078 0.6551 0.3390; 0.3084 0.8640 0.3120; 0.8500 0.9306 0.3112; 0.2820 0.3580 0.3006; 0.8422 0.3226 0.2906; 0.5099 0.9885 0.2687; 0.4604 0.5417 0.2659; 0.9220 0.6406 0.2565; 0.1127 0.9310 0.2485; 0.1415 0.2860 0.2271; 0.7221 0.1481 0.2263", "Hf": "0.4361 0.6347 0.7185; 0.9333 0.0824 0.7153; 0.9384 0.6177 0.7117; 0.4303 0.1548 0.7115; 0.7562 0.9493 0.6346; 0.7703 0.4538 0.6320; 0.2687 0.4103 0.6265; 0.2848 0.9191 0.6237; 0.0935 0.2639 0.5451; 0.1064 0.7710 0.5438; 0.6105 0.7217 0.5416; 0.6251 0.2303 0.5390; 0.4433 0.5696 0.4577; 0.4545 0.0746 0.4574; 0.9468 0.0396 0.4544; 0.9619 0.5487 0.4532; 0.8030 0.3751 0.3719; 0.2893 0.8758 0.3716; 0.8040 0.8672 0.3676; 0.2924 0.3546 0.3671; 0.1486 0.6937 0.2882; 0.6394 0.6738 0.2826; 0.6161 0.2112 0.2820; 0.1703 0.1509 0.2810"}}, "notes_on_the_results": {"doubts": ["The film with the dopants in the top layer is only metastable. Another, in which the bonds far from them change by 0.22 Å, lies 0.96 eV a cell lower in r²SCAN+rVV10. No barrier towards the lower film was calculated, so this one may only rest on a shoulder on the way there.", "PET-MAD hasn't shown that the film with the dopants in the top layer returns to its phase with the host's own atoms put back, so its values may include a lasting rearrangement of the host.", "No film that was relaxed with the dopants in the second layer keeps its phase: the bonds far from them change by 0.22 Å. So the values there, and the segregation energies that count from them, include that rearrangement of the film, and depend on the search.", "The undoped film may have such a lower form too, whether or not its own record has found one, so this doesn't show that the dopants cause it."]}, "run_times": ["a crystal's r²SCAN+rVV10 relaxation in VASP, with steps from PET-MAD, 6 runs (12 atoms): 264 to 519 s each on 8 vCPUs (AMD EPYC).", "a search of the faces with the learned potential PET-MAD, 4 runs (72 to 84 atoms): 217 to 603 s each on 16 vCPUs (AMD EPYC).", "a film's r²SCAN+rVV10 relaxation in VASP, with steps from PET-MAD, 30 runs (72 to 84 atoms): 580 to 2,345 s each on 16 vCPUs (AMD EPYC, Intel Xeon).", "a crystal's r²SCAN+rVV10 relaxation in VASP, with steps from PET-MAD, 3 runs (12 to 24 atoms): 415 to 482 s each on 16 vCPUs (AMD EPYC).", "a search of the dopants' sites with the learned potential PET-MAD, 16 runs (83 atoms): 465 to 1,321 s each on 32 vCPUs (AMD EPYC, Intel Xeon).", "a search of the dopants' sites with the learned potential PET-MAD, 7 runs (83 atoms): 28 to 195 s each on 8 vCPUs (AMD EPYC, Intel Xeon).", "a film's single points in VASP, in r²SCAN+rVV10, r²SCAN, PBEsol and the LDA, with Bader's charges by critic2, 4 runs (83 to 84 atoms): 1,594 to 2,521 s each on 16 vCPUs (AMD EPYC, Intel Xeon).", "a film's one-shot HSE06 single point in VASP, after one in r²SCAN+rVV10, 4 runs (83 to 84 atoms): 1,179 to 2,430 s each on 32 vCPUs (AMD EPYC, Intel Xeon).", "a crystal's single points in VASP, in r²SCAN+rVV10, r²SCAN, PBEsol and the LDA, with Bader's charges by critic2 (12 atoms): 244 s on 8 vCPUs (AMD EPYC).", "a crystal's one-shot HSE06 single point in VASP, after one in r²SCAN+rVV10 (12 atoms): 234 s on 8 vCPUs (AMD EPYC).", "a molecule's r²SCAN+rVV10 relaxation in VASP, and its single points in the other functionals, 2 runs (3 to 4 atoms): 344 to 457 s each on 16 vCPUs (AMD EPYC, Intel Xeon)."]}